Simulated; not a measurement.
{"formula": "Hf2Ir", "space_group": "I4/mcm", "property": "relaxed structure and formation energy", "method": {"name": "r²SCAN", "program": "our DFT code", "known_error": "On alloys and other crystals with few anions or none in our tests, it missed measured formation enthalpies by 0.05 eV per atom and volumes by 1.5% on average. Its competing phases and elements may have used any of our builds. Put on one zero, their energies agreed within 0.13 meV per atom in nine of ten, but about one magnetic run in fifty ended in another state."}, "notes": ["A learned potential took the relaxation's first steps, and DFT finished it. No distortion of lower symmetry was looked for, except any that an order of spins or orbitals brings, so the crystal may be unstable against one.", "The values with spin–orbit coupling rest on a further run, with no atom moved. All the others leave it out. In our tests on six compounds, our DFT code and VASP differed by 0.01 eV per atom on average in the coupling's effect on the formation energy.", "The hull is built from a list of measured and predicted phases of these elements, in the same method. Most of those were relaxed by a learned potential and then loosely by DFT, which in a few left the potential's cell as it was.", "In our tests the cohesive energies of 22 transition metals missed by 0.4 eV per atom on average, and a compound carries its elements' errors in proportion.", "The states at the Fermi level are averaged over about 0.1 eV.", "The formation energy is relative to hcp Hf and fcc Ir."], "structure": {"cell": {"a": 6.439, "c": 5.74}, "sites": [["Hf", "8h", 0.1753, 0.6753, 0], ["Ir", "4a", 0, 0, 0.25]], "relaxed_in": "r²SCAN", "before_relaxation": {"source": "a guess, made by putting other elements into a known structure and scaling its cell", "space_group": "I4/mcm", "cell": {"a": 6.424, "c": 5.725}, "sites": [["Hf", "8h", 0.174, 0.674, 0], ["Ir", "4a", 0, 0, 0.25]]}}, "values": {"formation_energy_eV_per_atom": -0.755, "energy_above_hull_meV_per_atom": 57, "cohesive_energy_eV_per_atom": 7.37, "band_gap_eV": 0.0, "states_at_fermi_level_per_eV_per_atom": 0.86, "unenhanced_sommerfeld_coefficient_mJ_per_K2_per_mol_of_atoms": 2.04, "density_g_per_cm3": 15.33, "volume_Å3_per_atom": 19.83, "magnetic_order": "none", "formation_energy_with_spin_orbit_eV_per_atom": -0.767, "band_gap_with_spin_orbit_eV": 0.0, "states_at_fermi_level_with_spin_orbit_per_eV_per_atom": 0.86, "dimensions_of_bonding": 3, "is_polar": false, "nearest_neighbours_Å": {"Hf–Ir": 2.78}, "neighbours": {"Hf": "4 Ir at 2.78 Å and 11 Hf at 3.18 to 3.65 Å", "Ir": "8 Hf at 2.78 Å and 2 Ir at 2.87 Å"}, "lowest_mixture_of_other_formulas": [{"formula": "Hf5Ir3", "space_group": "P6_122", "share_of_atoms": 0.667, "formation_energy_eV_per_atom": -0.868, "structure_is_from": "the Materials Project"}, {"formula": "Hf3Ir", "space_group": "I-42m", "share_of_atoms": 0.333, "formation_energy_eV_per_atom": -0.581, "structure_is_by_analogy": true}], "energy_above_that_mixture_meV_per_atom": 18}, "notes_on_the_results": {"notes": ["The crystal lies 57 meV per atom above another structure of this formula, one from OQMD in space group Pnma. That structure has a formation energy of −0.812 eV per atom and 19.9 Å³ per atom, and is listed with 12 atoms in its primitive cell. On its own mesh of k-points, that structure's gap is zero in r²SCAN.", "The relaxed crystal is itself among the listed phases, one built by analogy.", "No lower state came from starting with parallel or opposed spins."]}, "run_times": {"relaxation_and_ground_state": ["The learned potential PET-MAD, first guess at the structure, which DFT may not use (6 atoms): 12 s on 4 vCPUs (Intel Xeon).", "Our DFT code, r²SCAN single point, 17 runs: from 7 s (6 atoms, 256 k-points, spin-polarised, light settings) to 37 s (12 atoms, 128 k-points, spin-polarised, light settings) on 4 vCPUs (Intel Xeon), summing to 5.1 min.", "Our DFT code, r²SCAN relaxation (6 atoms, 7×7×7 k-mesh, 6 steps): 11 s on 4 vCPUs (Intel Xeon).", "Our DFT code, r²SCAN single point with band energies (6 atoms, 360 k-points, bands at 163 k-points): 15 s on 4 vCPUs (Intel Xeon).", "Our DFT code, r²SCAN single point with density of states (6 atoms, 192 k-points, 1,536-point k-mesh for the density of states): 26 s on 4 vCPUs (Intel Xeon).", "Our DFT code, r²SCAN+SOC single point with density of states (6 atoms, 192 k-points, 1,536-point k-mesh for the density of states): 23 s on 16 vCPUs (Intel Xeon).", "Together these used 31 vCPU-minutes."]}}